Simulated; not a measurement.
{"formula": "CaLaCu2", "space_group": "Amm2", "property": "relaxed structure and formation energy", "method": {"name": "r²SCAN", "program": "dft", "known_error": "On alloys and other crystals with few anions or none in our tests, it missed measured formation enthalpies by 0.05 eV per atom and volumes by 1.5% on average. Its competing phases and elements may have used any of our builds. Put on one zero, their energies agreed within 0.13 meV per atom in nine of ten, but about one magnetic run in fifty ended in another state."}, "notes": ["A learned potential took the relaxation's first steps, and DFT finished it. No distortion of lower symmetry was looked for, except any that an order of spins or orbitals brings, so the crystal may be unstable against one.", "The hull is built from a list of measured and predicted phases of these elements, in the same method. Most of those were relaxed by a learned potential and then loosely by DFT, which in a few left the potential's cell as it was.", "In our tests the cohesive energies of 22 transition metals missed by 0.4 eV per atom on average, and a compound carries its elements' errors in proportion.", "The states at the Fermi level are averaged over about 0.1 eV.", "A label such as Cu1 counts that element's sites, in the structure's order.", "The formation energy is relative to fcc Ca, double hcp La and fcc Cu."], "caution": "Some of these results are doubtful; see the notes after them.", "values": {"formation_energy_eV_per_atom": -0.113, "energy_above_hull_meV_per_atom": 33, "cohesive_energy_eV_per_atom": 3.56, "band_gap_eV": 0.0, "states_at_fermi_level_per_eV_per_atom": 0.78, "unenhanced_sommerfeld_coefficient_mJ_per_K2_per_mol_of_atoms": 1.83, "density_g_per_cm3": 5.22, "volume_Å3_per_atom": 24.34, "magnetic_order": "none", "dimensions_of_bonding": 3, "is_polar": true, "nearest_neighbours_Å": {"Cu–Cu": 2.6, "La–Cu": 2.97, "Ca–Cu": 2.98}, "neighbours": {"Ca": "7 Cu (2 at 2.98, 4 at 3.12 and 1 at 3.22 Å) and 6 La (2 at 3.74 and 4 at 3.85 Å)", "La": "7 Cu (2 at 2.97, 4 at 3.12 and 1 at 3.23 Å) and 6 Ca (2 at 3.74 and 4 at 3.85 Å)", "Cu1": "2 Cu at 2.60 Å (117° apart), 3 Ca (2 at 2.98 and 1 at 3.22 Å) and 4 La at 3.12 Å", "Cu2": "2 Cu at 2.60 Å (117° apart), 3 La (2 at 2.97 and 1 at 3.23 Å) and 4 Ca at 3.12 Å"}, "lowest_mixture_of_other_formulas": [{"formula": "LaCu2", "space_group": "P6/mmm", "share_of_atoms": 0.75, "formation_energy_eV_per_atom": -0.195, "structure_is_from": "the Materials Project"}, {"formula": "Ca", "share_of_atoms": 0.25}], "energy_above_that_mixture_meV_per_atom": 33}, "structure": {"cell": {"a": 4.44, "b": 4.057, "c": 10.809}, "sites": [["Ca", "2a", 0, 0, 0], ["La", "2b", 0.5, 0, 0.2782], ["Cu", "2a", 0, 0, 0.702], ["Cu", "2b", 0.5, 0, 0.5771]], "relaxed_in": "r²SCAN", "before_relaxation": {"source": "a calculated one from the Open Quantum Materials Database", "space_group": "Amm2", "cell": {"a": 4.491, "b": 3.998, "c": 10.848}, "sites": [["Ca", "2a", 0, 0, 0], ["La", "2b", 0.5, 0, 0.28], ["Cu", "2a", 0, 0, 0.7058], ["Cu", "2b", 0.5, 0, 0.5747]]}}, "notes_on_the_results": {"notes": ["Another structure of this formula, one built by analogy with a form of LaEuCu₂, in space group P2_1/m, lies 28 meV per atom below the crystal. That structure has a formation energy of −0.142 eV per atom and 24.4 Å³ per atom, and is listed with 8 atoms in its primitive cell. On its own mesh of k-points, that structure's gap is zero in r²SCAN.", "The relaxed crystal is itself among the listed phases, one from OQMD.", "No lower state came from starting with parallel or opposed spins."]}, "run_times": {"relaxation_and_ground_state": ["The learned potential PET-MAD, first guess at the structure, which DFT may not use (4 atoms): 11 s on 4 vCPUs (AMD EPYC).", "r²SCAN single point, 8 runs: from 9 s (4 atoms, 384 k-points, light settings) to 41 s (8 atoms, 160 k-points, spin-polarised, light settings) on 4 vCPUs (AMD EPYC), summing to 2.4 min.", "r²SCAN single point, 2 runs (8 atoms, 192 k-points, spin-polarised, light settings): 17 to 22 s each on 16 vCPUs (AMD EPYC).", "r²SCAN relaxation (4 atoms, 420 k-points, 5 steps): 22 s on 4 vCPUs (AMD EPYC).", "r²SCAN relaxation (4 atoms, 2,112 k-points, 7 steps): 32 s on 16 vCPUs (AMD EPYC).", "r²SCAN single point with band energies (4 atoms, 480 k-points, bands at 358 k-points): 24 s on 4 vCPUs (AMD EPYC).", "Together these used 32 vCPU-minutes."]}}